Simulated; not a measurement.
{"formula": "Dy3Ga5O12", "space_group": "Ia-3d", "property": "relaxed structure and ground state", "method": {"name": "PBE0", "program": "our DFT code", "in_general": "The crystal is relaxed with density functional theory in our DFT code, a plane-wave PAW code, using PBE0, a hybrid functional with a quarter of exact exchange, with spin. DFT starts from a learned potential's guess (PET-MAD or PET-OMat) where that lies near the starting structure, and from the starting structure too where the guess goes far. A few collinear magnetic orders are tried wherever a moment survives, and the relaxation keeps the starting symmetry unless such an order lowers it. All this is at 0 K, for perfectly ordered crystals, without zero-point energy, spin–orbit coupling, a Hubbard U or long-range dispersion forces. Here r²SCAN relaxes each crystal first and searches its magnetic orders. PBE0 then relaxes it again on a coarser k-mesh, and its energy is corrected to the usual mesh by the change that r²SCAN shows between the two. In HSE06, where we tested it, that leaves an error of about 2 meV per atom in an insulator, and up to 20 in a metal. Where both functionals give a crystal no moments and a gap of over 0.15 eV, and r²SCAN shows that the coarser mesh displaces its structure, that is corrected in the same way.", "caveats": ["Holding 4f in the core can leave false steps in formation energy against La and Lu, which keep it in the valence. We haven't measured them in PBE0. A frozen 4f shell overstates the lanthanides' contraction. In our r²SCAN tests against measured cells, insulators' volumes were typically 2% too large with Pr or Nd and 1 to 2% too small with Dy to Tm, against 0.5% too large with Y, La or Lu.", "Our PAW files hold the 4f electrons of Dy in the core, as those of a trivalent ion, so its 4f moments and levels are left out unless a method treats that shell by name."]}, "notes": ["Dy is calculated as trivalent, with its 4f electrons held in the core, so their moment and levels are left out. Its PAW file is pslibrary's, regenerated by Quantum ESPRESSO 7.5's atomic code with an added f projector that was set by agreement with VASP.", "Holding 4f in the core can leave false steps in formation energy against La and Lu, which keep it in the valence. We haven't measured them in PBE0. A frozen 4f shell overstates the lanthanides' contraction. In our r²SCAN tests against measured cells, insulators' volumes were typically 2% too large with Pr or Nd and 1 to 2% too small with Dy to Tm, against 0.5% too large with Y, La or Lu."], "values": {"volume_Å3_per_atom": 11.55, "density_g_per_cm3": 7.39, "band_gap_eV": 6.01, "least_direct_gap_eV": 6.01, "magnetic_order_without_4f_moments": "none"}, "structure": {"cell": {"a": 12.271}, "sites": [["Dy", "24c", 0.125, 0, 0.25], ["Ga", "16a", 0, 0, 0], ["Ga", "24d", 0.375, 0, 0.25], ["O", "96h", 0.0274, 0.0553, 0.6501]], "relaxed_in": "PBE0", "starting_structure": "a measured one from the Crystallography Open Database", "before_relaxation": {"space_group": "Ia-3d", "cell": {"a": 12.306}, "sites": [["Dy", "24c", 0.125, 0, 0.25], ["Ga", "16a", 0, 0, 0], ["Ga", "24d", 0.375, 0, 0.25], ["O", "96h", 0.0278, 0.0549, 0.6499]]}}, "measured": ["Measured at 300 K: a = 12.306 Å (Patzke et al., Zeitschrift für Kristallographie - New Crystal Structures 214, 143, 1999; COD 8101510). The relaxed volume is 0.8% smaller. In the measured cell, the relaxed fractional coordinates put every atom within 0.01 Å of its measured place."], "notes_on_the_results": {"notes": ["Relaxed Dy₃Ga₅O₁₂: space group Ia-3d, 80 atoms in the primitive cell, 11.55 Å³ per atom, 7.39 g/cm³", "Neighbours: Dy has 8 O (4 at 2.34 and 4 at 2.43 Å). Ga1 has 6 O at 1.99 Å [GaO₆ octahedron, angles 84 to 96°]. Ga2 has 4 O at 1.84 Å [GaO₄ tetrahedron, angles 99 to 115°]. O has 2 Ga at 1.84 and 1.99 Å (127° apart) and 2 Dy at 2.34 and 2.43 Å. The shortest Dy–Ga distance is 3.07 Å, Ga–Ga 3.43 Å and Dy–Dy 3.76 Å.", "Formation energy: −2.700 eV per atom, from hcp Dy (space group P6_3/mmc, with weak antiferromagnetic 5d moments in PBE0), α-Ga (space group Cmce) and O₂ molecules.", "Magnetism: no moments. Dy's 4f moment is left out, since its 4f electrons are held in the core.", "r²SCAN had relaxed the crystal to 11.54 Å³ per atom.", "Band gap (PBE0): 6.01 eV, direct, at Γ. On this structure r²SCAN's gap is 4.21 eV, and direct."]}, "run_times": {"this_calculation": ["The learned potential PET-OMat, first guess at the structure, which DFT may not use (80 atoms): 10 s on 4 vCPUs (AMD EPYC).", "Our DFT code, r²SCAN single point, 3 runs (80 atoms): from 14 s (4×4×4 k-mesh) to 21 s (3×3×3 k-mesh, spin-polarised) on 16 vCPUs (AMD EPYC), summing to 54 s.", "Our DFT code, r²SCAN single point (80 atoms, 2×2×2 k-mesh): 16 s on 4 vCPUs (AMD EPYC).", "Our DFT code, r²SCAN relaxation (80 atoms, 3×3×3 k-mesh, 5 steps): 15 s on 16 vCPUs (AMD EPYC).", "Our DFT code, PBE0 relaxation (80 atoms, 2×2×2 k-mesh, 4 steps): 15 min on 32 vCPUs (Intel Xeon).", "Our DFT code, r²SCAN single point with band energies, 3 runs (80 atoms, 3×3×3 k-mesh): from 12 s (bands at 2 k-points) to 17 s (bands at 8 k-points) on 16 vCPUs, summing to 43 s.", "Our DFT code, PBE0 single point (80 atoms, 2×2×2 k-mesh): 4.0 min on 32 vCPUs (Intel Xeon).", "Together these used 11 vCPU-hours."]}}